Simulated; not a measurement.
{"formula": "Hf2AlGe3", "space_group": "Amm2", "property": "orbital make-up of the electronic states", "method": {"name": "r²SCAN, with Löwdin's projections of the states", "program": "our DFT code", "known_error": "In our tests on 61 crystals, our DFT code and VASP agreed within 0.05 eV on a centre and 1 point on a share nine times in ten, but another choice of orbitals often changes a share by 10 to 60% of itself, and typically moves a centre by 0.1 eV, or by 0.3 for an early metal's d and 0.7 for a metal's p."}, "notes": ["Our DFT code projects the states on free atoms' orbitals, made orthogonal by Löwdin's method, and our own script averages over energy, so counts and shares are approximate.", "A shell's centre is the mean energy of the middle 80% of its filled states, over all its element's atoms, and its marks are the means around their 10% and 90% points. Its count includes its share of the bonds, so a formally empty shell has one too.", "Energies are from the Fermi level, and states are counted down to −17 eV. A shell may have gaps between its marks, so its centre is a mean and needn't be a level. Weight in a distant band can pull a mark far out, and the centre too.", "Densities of states are of both spins, and are converged to about 5%, except beside narrow peaks and in dips. Those at the Fermi level are averaged over about 0.1 eV, so beside a steep edge they take in its tail.", "The rest of the states lies in shells that aren't named, such as most elements' outer s, or in no orbital, as between the atoms. Most metals' empty p shells aren't projected on, so their neighbours' counts and shares take in part of that weight.", "These states are calculated without spin–orbit coupling, which would split Hf 5d."], "structure": {"cell": {"a": 3.765, "b": 3.797, "c": 14.806}, "sites": [["Hf", "2a", 0, 0, 0], ["Hf", "2b", 0.5, 0, 0.201], ["Al", "2a", 0, 0, 0.3501], ["Ge", "2a", 0, 0, 0.664], ["Ge", "2b", 0.5, 0, 0.5356], ["Ge", "2b", 0.5, 0, 0.8512]], "relaxed_in": "r²SCAN", "starting_structure": "a calculated one, made by putting other elements into a structure from the Materials Project or the Crystallography Open Database and relaxing it with the learned potential PET-OMat"}, "values": {"filled_shells": {"Hf 5d": {"electrons_per_atom": 3.3, "centre_eV": -2.7, "lower_mark_eV": -7.7, "upper_mark_eV": -0.6}, "Al 3p": {"electrons_per_atom": 2.0, "centre_eV": -4.05, "lower_mark_eV": -10.1, "upper_mark_eV": -0.8}, "Ge 4s": {"electrons_per_atom": 1.3, "centre_eV": -8.9, "lower_mark_eV": -11.5, "upper_mark_eV": -3.9}, "Ge 4p": {"electrons_per_atom": 2.8, "centre_eV": -3.54, "lower_mark_eV": -7.7, "upper_mark_eV": -1.3}}, "states_at_the_fermi_level_per_eV_per_atom": 0.23, "mean_states_per_eV_per_atom_in_ranges_from_the_fermi_level": {"−1.5 to 0 eV": 0.42, "−0.3 to 0 eV": 0.28, "0 to 0.3 eV": 0.21, "0 to 1.5 eV": 0.28}, "shares_at_the_fermi_level_percent": {"Hf 5d": 61, "Ge 4p": 22, "Al 3p": 9, "Ge 4s": 3, "the rest": 5}, "states_at_the_fermi_level_per_eV_per_atom_of_its_element": {"Hf 5d": 0.42, "Al 3p": 0.12, "Ge 4s": 0.014, "Ge 4p": 0.1}}, "ground_state": {"method": "r²SCAN", "program": "our DFT code", "energy_above_hull_meV_per_atom": 0, "magnetic_order": "none"}, "notes_on_the_results": {"notes": ["Within 1.5 eV of the Fermi level the density of states, per eV and atom and averaged over about 0.1 eV, is highest (0.59) at −1.40 eV. Within 1.5 eV of the Fermi level it is lowest (0.15) at +0.70 eV."]}, "run_times": {"this_property": ["Our DFT code, r²SCAN single point with density of states (6 atoms, 10×10×10 k-mesh, 5,508-point k-mesh for the density of states): 50 s on 16 vCPUs (AMD EPYC)."]}}